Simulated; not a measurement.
{"formula": "CdCr2S4", "space_group": "Fd-3m", "property": "refractive index and optical absorption", "method": {"name": "r²SCAN by independent particles, moved to HSE06's gap, without excitons, local fields, phonons or spin–orbit coupling", "program": "dft", "known_error": "We have no test on magnets, and in our tests on 54 other crystals with direct gaps over 1.2 eV, it missed the refractive index measured below the gap by 3% on average."}, "notes": ["In a magnet one shift for all transitions is crude, and those within an ion's own shell, which colour many such crystals, are missing.", "HSE06 can open a false gap in a magnetic chalcogenide, pnictide or intermetallic compound of V, Cr, Fe, Co or Ni that is really a metal, or make a real gap far too wide: in one of our tests three times the measured one.", "The onsets share the error of HSE06's gap. In our tests on 44 magnetic insulators of 3d metals, HSE06 missed the measured gap, mostly an edge of absorption, by 0.7 eV on average, and was usually too wide.", "The remaining notes are on the crystal's structure and ground state.", "r²SCAN can choose the wrong magnetic order, or give one to a crystal that really has none."], "caution": "Some of these results are doubtful; see the notes after them.", "structure": {"origin_choice": 2, "cell": {"a": 10.284}, "sites": [["Cd", "8a", 0.125, 0.125, 0.125], ["Cr", "16d", 0.5, 0.5, 0.5], ["S", "32e", 0.2652, 0.2652, 0.2652]], "relaxed_in": "r²SCAN", "starting_structure": "a measured one from the Crystallography Open Database"}, "values": {"refractive_index_at_long_wavelengths": 2.74, "electronic_permittivity": 7.52, "refractive_index_at_589_nm": 3.08, "abbe_number": null, "onset_of_direct_absorption_at_1_per_μm_eV": 2.5, "onset_above_band_gap_eV": 0.52, "onset_of_direct_absorption_at_10_per_μm_eV": 2.72, "direct_absorption_at_589_nm_per_μm": 0, "efficiency_of_an_ideal_solar_cell_0.5_μm_thick_by_direct_absorption_percent": 12.9}, "measured": ["The measured electronic permittivity is about 7, at room temperature, by far-infrared reflectivity, on a single crystal (Rudolf et al., arXiv:0707.3776, 2007).", "Measured: electronic permittivity 7 (normal cubic spinel, single crystal, 300 K, far-infrared reflectivity fit).", "Measured: electronic permittivity 7.84 (spinel, 79 K).", "Measured: refractive index 2.84 (polycrystal, at 10000 nm, hot-pressed).", "Measured: refractive index 2.84 (spinel, at 10000 nm, 298 K, ellipsometry).", "Measured: refractive index 3.57 (polycrystal, at 633 nm, hot-pressed)."], "ground_state": {"method": "r²SCAN", "program": "dft", "energy_above_hull_meV_per_atom": 0, "magnetic_order": "ferromagnetic"}, "notes_on_the_results": {"notes": ["Every transition is moved up by 0.71 eV, which makes the least direct gap 2.14 eV, as in HSE06. The band gap in HSE06 is 1.98 eV, and without a phonon or the flip of a spin nothing is absorbed between the two.", "The transition across r²SCAN's least direct gap, at Γ, is allowed: its Kane energy 2|p|²/m is 1.62 eV, as a mean over polarisations. That is summed over the 3 transitions within about 0.03 eV of the lowest.", "Direct absorption that is under 1 per μm, but can still matter in a thick piece, begins at the least direct gap of 2.14 eV.", "Up to 9 eV, the mean ε₂, smoothed, has peaks of 9.2 at 3.7 eV, 9.2 at 4.3 eV and 9.8 at 5.2 eV.", "The index rises by 0.4868 from 656 to 486 nm, for an Abbe number of 4.3, which doesn't count, since the crystal absorbs at or near those wavelengths.", "Sunlight (AM1.5G) offers 15.1 mA/cm² above the band gap of 1.98 eV, of which a film 500 nm thick on a mirror, with no reflection at its front, absorbs 8.5 by direct transitions. With only the radiative loss of a perfect absorber with that gap, a film's efficiency would be 12.9%.", "The remaining notes are on the crystal's structure and ground state.", "The gap depends on the magnetic order: on the k-points of the final runs in r²SCAN, an order with opposed spins at +12.9 meV per Cr has a gap about 0.5 eV wider than the given order's.", "Without a U, the gap in r²SCAN of a compound with moments on an open d shell can be several times too narrow."]}, "run_times": {"this_property": ["HSE06 single point with band energies (14 atoms, 3×3×3 k-mesh, bands at 5 k-points, spin-polarised): 31 s on 16 vCPUs (AMD EPYC).", "r²SCAN single point with independent-particle optics, 2 runs (14 atoms, 6×6×6 k-mesh, spin-polarised): 48 s (1 k-point for the optics, 40 empty bands) and 6.9 min (73 empty bands) on 4 vCPUs (AMD EPYC).", "Together these used 39 vCPU-minutes."]}}